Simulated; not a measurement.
{"step": "CH2CO* → CH2C* + O*", "face": "Ir(211)", "about": "Part of a network of reactions for the thermal atomic layer deposition of Ir on itself. The slab was cut from the crystal at rev-vdW-DF2's lattice (a = 3.859 Å), and is 8.5 Å thick, with its lowest 50% of atoms held. It has (111) terraces three atoms wide, between (100) steps. In rev-vdW-DF2's tests of this slab with Cl, CO and an adatom, a finer k-mesh than the energies' moved an energy of adsorption by up to 0.008 eV (0.4%), a wider cell (where the site was the same) by 0.009 eV (0.5%), and more held layers by 0.02 eV (1.2%), where the percentages are of those energies' mean size.", "method": "Plane-wave PAW DFT in our DFT code. rev-vdW-DF2 made the structures and vibrations, from starts that learned potentials proposed, and r²SCAN+rVV10, optB88-vdW and RPBE are single points on those structures. optB88-vdW is close kin to rev-vdW-DF2, so their agreement shows little, and RPBE has no dispersion, so it binds large fragments too weakly. A star marks what is adsorbed. Each fragment is alone in its cell on a clean face, where a film that grows is crowded and rough. Energies are electronic, with no zero-point energy unless they say so. The slab is Ir72, with its lowest 36 atoms held, in a cell of 1.09 nm² by 25 Å, with a dipole correction. Its k-mesh is 2×2 shifted for structures and 3×3 shifted for energies, which are extrapolated from a Gaussian smearing of 0.2 eV. Each energy had a search for lower electronic states. rev-vdW-DF2's also tested for a magnet, and the other methods have spin only where it found one. Wavenumbers are with the slab held still, so by the reduced mass the stretch of a bond to one of its atoms is too low, by up to about half where that atom is much the lighter. Reactants and products are each at their lowest found, and apart, from runs that aren't among those timed here. Free molecules and solids were relaxed in rev-vdW-DF2 too, in cells and meshes of their own, and each method has one cutoff for them and the slab. Atoms count as bonded within 1.22 times the sum of their covalent radii plus 0.1 Å, and hollows of different stacking aren't told apart.", "search": "The learned potential PET-MAD began 18 scans and 40 guesses with the bonds half made, and refined the lowest, which it also tried at 24 other places. Another learned potential climbed from 32 copies of the lowest tops. DFT tried 1 of the lowest paths, and a lower one may exist. Moves between sites and conformers are taken to be faster than the step. One calculator jumped between all these structures, which is the likely cause of any warning on its trajectory's energy.", "known_errors": ["Against 15 barriers of small molecules on Ru, Rh, Ir and NiAl, derived from measurements (three are those of functionals that match molecular beams, one of them RPBE), the mean absolute error was 0.41 eV (46% of the mean size) in rev-vdW-DF2, 0.50 (55%) in r²SCAN+rVV10, 0.35 (39%) in optB88-vdW and 0.16 (18%) in RPBE. On average rev-vdW-DF2 put the 7 from the gas 0.56 eV (77%) too low, the 5 splittings on the surface 0.29 eV (31%) too low and the 3 recombinations 0.28 eV (22%) too high. In rev-vdW-DF2, 29 differences between them of over 0.2 eV (0.87 on average) were 58% off, and 86% had the right sign. So rev-vdW-DF2 missed our pass mark (0.2 eV and 25%, with differences under 50% off and 85% right in sign). RPBE met it. Trends between faces are barely tested. No measured case had a halogen, a precursor or a large ligand, or was on Mo or a silicide.", "A random 162 steps were searched again on PET-MAD alone, about three times as hard and from another seed. In rev-vdW-DF2 its top was over 0.1 eV lower (about 14% of a typical barrier) in 24, and that much higher in 11. Only 10 of the lower ones were converged saddles that lead to the products, and those were at most 0.5 eV lower.", "As a test of the program alone, VASP made r²SCAN+rVV10 single points on the same structures for 1099 steps of smaller fragments without spin. Its barriers differed from our DFT code's by a mean 0.004 eV (0.6% of their mean size), and by at most 0.03."], "outcome": "The top is a saddle that was converged on DFT's forces, with a negative curvature along its mode. DFT relaxations from its two sides gave the structures before and after it. Those could stop at 0.05 eV/Å, so either may be a shelf and no true minimum.", "top_above_the_reactants_eV": {"rev-vdW-DF2": 0.53, "r²SCAN+rVV10": 0.4, "optB88-vdW": 0.63, "RPBE": 1.03, "range": "0.63 eV, 97% of their mean size (0.23 eV without RPBE)"}, "top_above_the_free_molecule_eV": {"rev-vdW-DF2": -1.68, "r²SCAN+rVV10": -2.04, "optB88-vdW": -1.54, "RPBE": -0.52, "range": "1.52 eV, 105% of their mean size (0.50 eV without RPBE)", "signs": "agree"}, "reaction_energy_eV": {"rev-vdW-DF2": -0.51, "r²SCAN+rVV10": -0.65, "optB88-vdW": -0.45, "RPBE": -0.34, "range": "0.31 eV, 64% of their mean size (0.20 eV without RPBE)", "signs": "agree"}, "rates": {"about": "By transition-state theory, at kT/h over the highest in free energy of the top and the two sides, with no tunnelling, diffusion or count of equivalent paths. Where two fragments meet, a constant is per site, and is to be multiplied by both coverages. The adsorbate's atoms vibrate harmonically on a rigid slab, with imaginary modes and those under 50 cm⁻¹ raised to that, which understates the entropy of what is loosely bound.", "°C": [200, 300, 400], "forward": {"rev-vdW-DF2_zero_point_change_to_the_top_eV": -0.01, "rev-vdW-DF2_prefactor_over_the_top_at_300_°C_per_s": "2.5e+11", "log10_rate_constant_per_s": {"rev-vdW-DF2": [5.8, 6.8, 7.5], "r²SCAN+rVV10": [7.3, 8.0, 8.5], "optB88-vdW": [4.8, 5.9, 6.7], "RPBE": [0.6, 2.5, 3.8], "range": [6.7, 5.5, 4.7], "range_without_RPBE": [2.5, 2.1, 1.8]}}, "backward": {"rev-vdW-DF2_zero_point_change_to_the_top_eV": 0.0, "rev-vdW-DF2_prefactor_over_the_top_at_300_°C_per_s": "3.1e+12", "log10_rate_constant_per_s": {"rev-vdW-DF2": [1.5, 3.4, 4.7], "r²SCAN+rVV10": [1.3, 3.3, 4.7], "optB88-vdW": [1.0, 3.0, 4.4], "RPBE": [-2.0, 0.5, 2.3], "range": [3.5, 2.9, 2.4], "range_without_RPBE": [0.5, 0.4, 0.3]}}, "from_the_gas": {"about": "Of an ideal gas that is trapped at every collision, and then either leaves or takes this step, on 15 sites a nm².", "collisions_per_site_and_s_at_10_Pa": [12000.0, 11000.0, 10000.0], "log10_chance_per_collision": {"rev-vdW-DF2": [0.0, 0.0, 0.0], "r²SCAN+rVV10": [0.0, 0.0, 0.0], "optB88-vdW": [0.0, 0.0, 0.0], "RPBE": [-0.5, -1.2, -1.8], "range": [0.5, 1.2, 1.8], "range_without_RPBE": [0.0, 0.0, 0.0]}}}, "in_rev-vdW-DF2": {"apart": {"CH2CO*": "C to 1 Ir (×2)", "CH2C*": "C to 3 Ir; C to 1 Ir", "O*": "O to 2 Ir"}, "along_the_path": {"before": {"eV_against_the_top_on_the_structures_mesh": -0.37, "parting_C4–O5_Å": 1.4, "bonded": "C to 1 Ir; C to 2 Ir; O to 2 Ir"}, "top": {"eV_against_the_top_on_the_structures_mesh": 0.0, "parting_C4–O5_Å": 1.83, "bonded": "C to 1 Ir; C to 3 Ir; O to 2 Ir"}, "after": {"eV_against_the_top_on_the_structures_mesh": -0.6, "parting_C4–O5_Å": 2.88, "bonded": "C to 1 Ir; C to 3 Ir; O to 2 Ir"}}, "at_the_top": {"bonds_to_the_slab_Å": {"C1–Ir(s)": [2.15], "C4–Ir(s)": [2.03, 2.03, 2.32], "O5–Ir(s)": [2.0, 2.0]}, "own_bonds_Å": {"C1–H2": 1.1, "C1–H3": 1.1, "C1–C4": 1.44}, "bader_charge_e": -0.86, "bader_charges_e": {"C1": -0.07, "H2": 0.06, "H3": 0.06, "C4": -0.14, "O5": -0.76}, "work_function_eV": {"clean": 5.53, "with_it": 5.35}, "d_band_centre_of_the_bonded_atoms_when_clean_eV": -2.1, "largest_move_of_a_slab_atom_Å": 0.14, "wavenumbers_cm-1": "463i 218 297 403 409 472 483 533 740 958 994 1182 1398 2985 3060", "structure_Å": "C1 0.00 0.00 1.24; H2 0.79 -0.48 1.82; H3 -0.63 0.68 1.82; C4 -0.66 -0.81 0.25; O5 -1.69 -2.07 1.11; Ir(s) 0.70 0.85 -0.61; Ir(s) 0.31 -1.81 -1.23; Ir(s) -1.83 -0.06 -1.23; Ir(s) -3.38 -1.80 0.07; Ir(s) -1.09 -3.67 0.07"}}, "notes": ["No barrier was sought between the gas and its adsorbed state."], "run_times": ["a search for a fragment's poses with the learned potential PET-MAD (77 atoms): 460 s on 16 vCPUs (AMD EPYC).", "a search for a step's saddles with the learned potential PET-MAD (77 atoms): 616 s on 16 vCPUs (Intel Xeon).", "rev-vdW-DF2 search for a saddle and its ends in our DFT code, with the learned potential PET-MAD choosing the steps (77 atoms): 424 s on 16 vCPUs (AMD EPYC).", "rev-vdW-DF2 relaxation of a slab in our DFT code (72 atoms): 37 s on 16 vCPUs (AMD EPYC).", "rev-vdW-DF2 single point on a slab in our DFT code, with a search for lower electronic states, 3 runs (72 to 77 atoms): 23 to 601 s each on 16 vCPUs (AMD EPYC, Intel Xeon).", "r²SCAN+rVV10 single point on a slab in our DFT code, with a search for lower electronic states, 2 runs (72 to 77 atoms): 120 to 221 s each on 16 vCPUs (AMD EPYC).", "optB88-vdW single point on a slab in our DFT code, with a search for lower electronic states, 2 runs (72 to 77 atoms): 48 to 158 s each on 16 vCPUs (AMD EPYC, Intel Xeon).", "RPBE single point on a slab in our DFT code, with a search for lower electronic states, 2 runs (72 to 77 atoms): 37 to 56 s each on 16 vCPUs (AMD EPYC).", "searches for saddles and their ends with a learned potential, and not DFT (77 atoms): 18 s on one shared H100.", "rev-vdW-DF2 force constants of an adsorbate by finite differences in our DFT code (77 atoms): 1,176 s on 16 vCPUs (Intel Xeon)."]}